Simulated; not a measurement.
{"formula": "Li5SnAs3", "space_group": "C2/c", "property": "plasma frequency and Fermi velocity", "method": {"name": "r²SCAN", "program": "The DFT code and BoltzTraP2 26.3.1", "known_error": "In our tests on 28 metals, its plasma frequencies missed the measured ones by 13% in the median and were mostly too high, most of all in the magnets Fe and FeSn, at 1.7 and 2.6 times the measured."}, "notes": ["BoltzTraP2 interpolated the bands from 10226 irreducible k-points. The sums over the Fermi surface are at 300 K, without spin–orbit coupling. The plasma frequency is Drude's, unscreened. All electrons are taken to have one mean free path λ, which isn't calculated. Correlations that make electrons heavier are left out."], "caution": "Some of these results are doubtful; see the notes after them.", "structure": {"cell": {"a": 13.707, "b": 6.168, "c": 8.762, "beta": 108.36}, "sites": [["Li", "4e", 0, 0.2484, 0.25], ["Li", "8f", 0.163, 0.2583, 0.5717], ["Li", "8f", 0.1694, 0.2541, 0.0882], ["Sn", "4e", 0, 0.7335, 0.25], ["As", "4a", 0, 0, 0], ["As", "8f", 0.1663, 0.4901, 0.8275]], "relaxed_in": "r²SCAN", "starting_structure": "a calculated one from the Alexandria database"}, "values": {"plasma_frequency_eV": 0.98, "rms_fermi_velocity_1e5_m_per_s": 2.62, "resistivity_times_mean_free_path_1e-16_ohm_m2": 144, "lowest_plasma_frequency_eV": 0.69, "highest_plasma_frequency_eV": 1.34, "resistivity_times_mean_free_path_along_best_axis_1e-16_ohm_m2": 84.9, "resistivity_times_mean_free_path_along_worst_axis_1e-16_ohm_m2": 243}, "ground_state": {"method": "r²SCAN", "program": "dft", "energy_above_hull_meV_per_atom": 9, "magnetic_order": "none"}, "notes_on_the_results": {"notes": ["The plasma frequency is 1.34 eV along c, 0.79 along b and 0.69 normal to the bc plane, with a root mean square of 0.98. On their own k-mesh, these sums have 0.11 states per eV and atom at the Fermi level.", "The resistivity times λ is 84.9 × 10⁻¹⁶ Ω m² along c, 203 along b and 243 normal to the bc plane, with a harmonic mean of 144.", "In this method it has few carriers, whose number rests on a slight overlap of the bands, so these figures are only rough.", "The remaining notes are on the crystal's structure and ground state.", "The ground state's bands, in r²SCAN, touch or overlap only slightly, and that functional can close a real gap."]}, "run_times": {"this_property": ["r²SCAN single point with band energies, 16 runs (18 atoms, 162 k-points): from 12 s (bands at 72 k-points) to 2.7 min (bands at 2,045 k-points) on 16 vCPUs (Intel Xeon), summing to 20 min.", "BoltzTraP2, band interpolation and Boltzmann transport, 4 runs (18 atoms, 4 bands): from 2 s (72 irreducible k-points) to 5 s (1,171 irreducible k-points) on 4 vCPUs (AMD EPYC), summing to 11 s.", "BoltzTraP2, band interpolation and Boltzmann transport, 2 runs (18 atoms, 4 bands): 30 s (3,775 irreducible k-points) and 5.0 min (10,226 irreducible k-points) on 32 vCPUs (Intel Xeon).", "Together these used 8.2 vCPU-hours."]}}